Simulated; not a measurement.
{"formula": "NiIrSbO6", "space_group": "P4_2nm", "property": "orbital make-up of the electronic states", "method": {"name": "r²SCAN+U (U = 2.4 eV on Ni), with Löwdin's projections of the states", "program": "our DFT code", "known_error": "In our tests on eleven compounds of Cr to Ni, VASP's U, which acts on other orbitals than our DFT code's, gave the d states 1 to 9 points more of the valence edge, in one made the lowest empty state another band's, and moved the d states' centre up by up to 0.4 eV and the anion's p down by up to 0.6 in the five where those were compared, while another choice of orbitals often changes a share by 10 to 60% of itself."}, "notes": ["Our DFT code projects the states on free atoms' orbitals, made orthogonal by Löwdin's method, and our own script averages over energy, so counts and shares are approximate.", "A shell's centre is the mean energy of the middle 80% of its filled states, over all its element's atoms, and its marks are the means around their 10% and 90% points. Its count includes its share of the bonds, so a formally empty shell has one too.", "What a shell has below the lowest energy that is counted, as in the 2s bands of N, O and F, is left out, so its count can be short.", "Energies are from the valence-band top, and states are counted down to −12 eV, or −17 for Sb 5s. A shell may have gaps between its marks, so its centre is a mean and needn't be a level. Weight in a distant band can pull a mark far out, and the centre too.", "The U lowers the filled states of the shell that it acts on and raises the empty ones, so these figures depend on its size.", "The shares of the highest filled and the lowest empty state are means over any states that are degenerate with them. Those within 0.3 eV can differ, since a flatter band nearby can outweigh that state.", "The rest of the states lies in shells that aren't named, such as most elements' outer s, or in no orbital, as between the atoms. Most metals' empty p shells aren't projected on, so their neighbours' counts and shares take in part of that weight.", "These states are calculated without spin–orbit coupling, which would split Ir 5d and Sb 5p.", "The remaining notes are on the crystal's structure and ground state.", "The magnetic orders were compared without spin–orbit coupling, which is strong on Ir, and can change which is lowest.", "r²SCAN+U can choose the wrong magnetic order, or give one to a crystal that really has none."], "caution": "The crystal's structure or ground state is in some doubt; see the notes after the results.", "structure": {"cell": {"a": 4.574, "c": 9.334}, "sites": [["Ni", "2a", 0, 0, 0], ["Ir", "2a", 0, 0, 0.3356], ["Sb", "2a", 0, 0, 0.6685], ["O", "4c", 0.1909, 0.1909, 0.4981], ["O", "4c", 0.1934, 0.1934, 0.1701], ["O", "4c", 0.2015, 0.2015, 0.8314]], "relaxed_in": "r²SCAN+U (U = 2.4 eV on Ni)", "starting_structure": "a calculated one from the Alexandria database"}, "values": {"filled_shells": {"Ni 3d": {"electrons_per_atom": 8.2, "centre_eV": -2.75, "lower_mark_eV": -5.6, "upper_mark_eV": -1.0}, "Ir 5d": {"electrons_per_atom": 6.4, "centre_eV": -3.92, "lower_mark_eV": -7.2, "upper_mark_eV": -0.4}, "Sb 5s": {"electrons_per_atom": 0.7, "centre_eV": -8.79, "lower_mark_eV": -9.8, "upper_mark_eV": -3.1}, "Sb 5p": {"electrons_per_atom": 1.0, "centre_eV": -5.75, "lower_mark_eV": -7.6, "upper_mark_eV": -2.2}, "O 2p": {"electrons_per_atom": 5.0, "centre_eV": -3.76, "lower_mark_eV": -7.1, "upper_mark_eV": -1.0}}, "shares_within_0.3_eV_of_the_valence_band_top_percent": {"O 2p": 53, "Ir 5d": 34, "Ni 3d": 9, "Sb 5p": 1, "the rest": 2}, "shares_within_0.3_eV_of_the_conduction_band_bottom_percent": {"Ir 5d": 50, "O 2p": 41, "Ni 3d": 4, "Sb 5p": 2, "Sb 5s": 1, "the rest": 3}, "shares_of_the_highest_filled_state_percent": {"O 2p": 55, "Ir 5d": 35, "Ni 3d": 9, "the rest": 1}, "shares_of_the_lowest_empty_state_percent": {"Ir 5d": 52, "O 2p": 41, "Sb 5s": 2, "Ni 3d": 1, "Sb 5p": 1, "the rest": 4}}, "ground_state": {"method": "r²SCAN+U", "program": "our DFT code", "energy_above_hull_meV_per_atom": 34, "magnetic_order": "antiferromagnetic"}, "notes_on_the_results": {"notes": ["The remaining notes are on the crystal's structure and ground state.", "The crystal has moments on Ir, which has no U, and in our tests on such compounds the gap in r²SCAN+U was typically a third of HSE06's."]}, "run_times": {"this_property": ["Our DFT code, r²SCAN+U single point with density of states (36 atoms, 5×5×5 k-mesh, 9×9×9 k-mesh for the density of states, spin-polarised): 3.8 min on 16 vCPUs (AMD EPYC)."]}}